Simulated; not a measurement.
{"formula": "Nd2Mo2O7", "space_group": "I4_1/a", "property": "orbital make-up of the electronic states", "method": {"name": "r²SCAN+U (U = 2.7 eV on Mo), with Löwdin's projections of the states", "program": "our DFT code", "known_error": "In our tests on eleven compounds of Cr to Ni, VASP's U, which acts on other orbitals than our DFT code's, gave the d states 1 to 9 points more of the valence edge, in one made the lowest empty state another band's, and moved the d states' centre up by up to 0.4 eV and the anion's p down by up to 0.6 in the five where those were compared, while another choice of orbitals often changes a share by 10 to 60% of itself."}, "notes": ["Our DFT code projects the states on free atoms' orbitals, made orthogonal by Löwdin's method, and our own script averages over energy, so counts and shares are approximate.", "A shell's centre is the mean energy of the middle 80% of its filled states, over all its element's atoms, and its marks are the means around their 10% and 90% points. Its count includes its share of the bonds, so a formally empty shell has one too.", "What a shell has below the lowest energy that is counted, as in the 2s bands of N, O and F, is left out, so its count can be short.", "Energies are from the valence-band top, and states are counted down to −12 eV. A shell may have gaps between its marks, so its centre is a mean and needn't be a level. Weight in a distant band can pull a mark far out, and the centre too.", "The U lowers the filled states of the shell that it acts on and raises the empty ones, so these figures depend on its size.", "The shares of the highest filled and the lowest empty state are means over any states that are degenerate with them. Those within 0.3 eV can differ, since a flatter band nearby can outweigh that state.", "The rest of the states lies in shells that aren't named, such as most elements' outer s, or in no orbital, as between the atoms. Most metals' empty p shells aren't projected on, so their neighbours' counts and shares take in part of that weight.", "The d shell of Nd is wide enough to take in part of the neighbours' states, so its weight in the filled states can be too high.", "The remaining notes are on the crystal's structure and ground state.", "Nd is calculated as trivalent, with its 4f electrons held in the core, so their moment and levels are left out. Its PAW file is pslibrary's, regenerated with an added f projector that was set by agreement with VASP.", "The gap in r²SCAN+U may be too narrow, but a U on Mo or W can also open a gap in a crystal that is really a metal.", "r²SCAN+U can choose the wrong magnetic order, or give one to a crystal that really has none.", "With a U, an order of the d orbitals can distort a crystal far more than it really does."], "caution": "The crystal's structure or ground state is in some doubt; see the notes after the results.", "structure": {"origin_choice": 2, "cell": {"a": 7.445, "c": 10.508}, "sites": [["Nd", "8c", 0, 0, 0], ["Mo", "8d", 0, 0, 0.5], ["O", "4a", 0, 0.25, 0.125], ["O", "8e", 0, 0.25, 0.4189], ["O", "16f", 0.2063, 0.0412, 0.6318]], "relaxed_in": "r²SCAN+U (U = 2.7 eV on Mo)", "starting_structure": "a calculated one from the Materials Project"}, "values": {"filled_shells": {"Nd 5d": {"electrons_per_atom": 1.2, "centre_eV": -4.45, "lower_mark_eV": -5.9, "upper_mark_eV": -2.7}, "Mo 4d": {"electrons_per_atom": 3.7, "centre_eV": -3.89, "lower_mark_eV": -6.4, "upper_mark_eV": -0.6}, "O 2p": {"electrons_per_atom": 4.9, "centre_eV": -3.94, "lower_mark_eV": -5.9, "upper_mark_eV": -2.3}}, "shares_within_0.3_eV_of_the_valence_band_top_percent": {"Mo 4d": 54, "O 2p": 41, "Nd 5d": 2, "the rest": 3}, "shares_within_0.3_eV_of_the_conduction_band_bottom_percent": {"Mo 4d": 76, "O 2p": 20, "Nd 5d": 2, "the rest": 2}, "shares_of_the_highest_filled_state_percent": {"Mo 4d": 51, "O 2p": 44, "Nd 5d": 2, "the rest": 4}, "shares_of_the_lowest_empty_state_percent": {"Mo 4d": 79, "O 2p": 17, "Nd 5d": 3, "the rest": 1}, "other_spins_edge_below_the_valence_band_top_eV": 2.08, "other_spins_edge_above_the_conduction_band_bottom_eV": 1.33, "top_and_bottom_have_opposite_spins": false}, "ground_state": {"method": "r²SCAN+U", "program": "our DFT code", "energy_above_hull_meV_per_atom": 0, "magnetic_order_without_4f_moments": "ferromagnetic"}, "notes_on_the_results": {"notes": ["The remaining notes are on the crystal's structure and ground state.", "The crystal's relaxation began in space group Fd-3m with 22 atoms in the primitive cell, and didn't keep that symmetry.", "The gap depends on the magnetic order: on the k-points of the final runs in r²SCAN+U, an order with opposed spins at +15.4 meV per Mo has a gap about 0.3 eV wider than the given order's.", "The electrons with a U may settle in several states, and this is the lowest that a search found in this cell."]}, "run_times": {"this_property": ["Our DFT code, r²SCAN+U single point with density of states (22 atoms, 6×6×6 k-mesh, 11×11×11 k-mesh for the density of states, spin-polarised): 2.3 min on 16 vCPUs (AMD EPYC)."]}}